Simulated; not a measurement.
{"formula": "Sc6Fe2Ge", "space_group": "Immm", "property": "relaxed structure and formation energy", "method": {"name": "r²SCAN", "program": "dft", "known_error": "On magnetic metals in our tests, it missed measured formation enthalpies by 0.08 eV per atom and volumes by 2% on average. Its competing phases and elements may have used any of our builds. Put on one zero, their energies agreed within 0.13 meV per atom in nine of ten, but about one magnetic run in fifty ended in another state."}, "notes": ["The hull is built from a list of measured and predicted phases of these elements, in the same method. Most of those were relaxed by a learned potential and then loosely by DFT, which in a few left the potential's cell as it was.", "In our tests the cohesive energies of 22 transition metals missed by 0.4 eV per atom on average, and a compound carries its elements' errors in proportion.", "The states at the Fermi level are averaged over about 0.1 eV.", "A label such as Sc1 counts that element's sites, in the structure's order.", "The formation energy is relative to hcp Sc (ferromagnetic in r²SCAN, unlike the real metal; the moments lower that metal by about 40 meV per Sc atom), ferromagnetic bcc Fe and diamond Ge.", "Our list of phases has no other structure of this formula, so none was compared.", "r²SCAN puts the magnetic metals Cr, Fe and Co too low in energy beside many of their compounds, so one that has been made can seem unstable, most of all where that element is among its competing phases. In our tests, the formation energies of CoSb, Co₂P, Zr₂Co, HfCo₂, FeGe, FeSi and Cr₃Si lay about 0.1 to 0.2 eV per atom above measured ones, but those of Pt's alloys with Cr or Fe (CrPt₃, FePt, FePt₃ and Fe₃Pt) lay about as far below.", "r²SCAN can give a metal moments that are too large, or that the real one lacks, and can choose the wrong order."], "caution": "Some of these results are doubtful; see the notes after them.", "values": {"formation_energy_eV_per_atom": -0.229, "energy_above_hull_meV_per_atom": 98, "cohesive_energy_eV_per_atom": 4.38, "band_gap_eV": 0.0, "states_at_fermi_level_per_eV_per_atom": 0.72, "unenhanced_sommerfeld_coefficient_mJ_per_K2_per_mol_of_atoms": 1.7, "density_g_per_cm3": 4.2, "volume_Å3_per_atom": 19.96, "magnetic_order": "ferromagnetic", "kind_of_order_is_decided_in_this_method": false, "net_moment_μB_per_formula_unit": 1.63, "dimensions_of_bonding": 3, "is_polar": false, "nearest_neighbours_Å": {"Fe–Fe": 2.14, "Sc–Fe": 2.6, "Sc–Ge": 2.86}, "neighbours": {"Sc1": "2 Fe at 2.65 and 2.90 Å, 2 Ge at 2.86 and 2.98 Å and 9 Sc at 3.21 to 3.61 Å", "Sc2": "3 Fe (1 at 2.60 and 2 at 2.72 Å), 1 Ge at 3.12 Å and 9 Sc at 3.21 to 3.34 Å", "Sc3": "3 Fe (2 at 2.79 and 1 at 2.95 Å), 2 Ge at 2.92 and 3.44 Å and 9 Sc at 3.20 to 3.34 Å", "Fe1": "1 Fe at 2.25 Å, 8 Sc (2 at 2.65, 4 at 2.72 and 2 at 2.95 Å) and 1 Ge at 3.26 Å", "Fe2": "1 Fe at 2.14 Å and 8 Sc (2 at 2.60, 4 at 2.79 and 2 at 2.90 Å)", "Ge1": "12 Sc (4 at 2.98, 4 at 3.12 and 4 at 3.44 Å) [icosahedron]", "Ge2": "8 Sc (4 at 2.86 and 4 at 2.92 Å) and 2 Fe at 3.26 Å"}, "lowest_mixture_of_other_formulas": [{"formula": "Sc", "share_of_atoms": 0.37}, {"formula": "ScFe2", "space_group": "Fd-3m", "share_of_atoms": 0.333, "formation_energy_eV_per_atom": -0.164, "structure_is_from": "the Materials Project"}, {"formula": "Sc5Ge3", "space_group": "P6_3/mcm", "share_of_atoms": 0.296, "formation_energy_eV_per_atom": -0.919, "structure_is_from": "the Materials Project"}], "energy_above_that_mixture_meV_per_atom": 98}, "structure": {"cell": {"a": 8.917, "b": 8.772, "c": 9.186}, "sites": [["Sc", "8l", 0, 0.2945, 0.2411], ["Sc", "8m", 0.2046, 0, 0.1817], ["Sc", "8n", 0.2735, 0.3174, 0], ["Fe", "4g", 0, 0.1283, 0], ["Fe", "4i", 0, 0, 0.3834], ["Ge", "2b", 0, 0.5, 0.5], ["Ge", "2d", 0.5, 0, 0.5]], "relaxed_in": "r²SCAN", "before_relaxation": {"source": "a calculated one from the Alexandria database", "space_group": "Immm", "cell": {"a": 8.696, "b": 8.775, "c": 9.172}, "sites": [["Sc", "8l", 0, 0.2968, 0.2431], ["Sc", "8m", 0.1916, 0, 0.1713], ["Sc", "8n", 0.2755, 0.3185, 0], ["Fe", "4g", 0, 0.1615, 0], ["Fe", "4i", 0, 0, 0.3828], ["Ge", "2b", 0, 0.5, 0.5], ["Ge", "2d", 0.5, 0, 0.5]]}}, "notes_on_the_results": {"notes": ["DFT reaches this structure both by itself and after a learned potential has taken the relaxation's first steps. No distortion of lower symmetry was looked for, except any that an order of spins or orbitals brings, so the crystal may be unstable against one.", "The magnetic order is undecided, since the lowest states are too close to rank with confidence."]}, "run_times": {"relaxation_and_ground_state": ["The learned potential PET-OMat, first guess at the structure, which DFT may not use (18 atoms): 10 s on 4 vCPUs (AMD EPYC).", "r²SCAN single point, 3 runs (18 atoms): from 20 s (5×5×5 k-mesh, light settings) to 29 s (3×3×3 k-mesh, spin-polarised) on 4 vCPUs (AMD EPYC), summing to 71 s.", "r²SCAN single point, 30 runs (spin-polarised): from 15 s (18 atoms, 5×5×5 k-mesh, light settings) to 4.3 min (72 atoms, 48 k-points, light settings) on 16 vCPUs, summing to 26 min.", "r²SCAN relaxation, 3 runs (spin-polarised): from 24 s (18 atoms, 45 k-points, 7 steps) to 95 s (36 atoms, 128 k-points, 4 steps) on 16 vCPUs (AMD EPYC), summing to 2.7 min.", "r²SCAN single point, 2 runs (18 atoms, spin-polarised, light settings): 25 s (108 k-points) and 34 s (128 k-points) on 16 vCPUs (AMD EPYC).", "r²SCAN single point with band energies (18 atoms, 256 k-points, bands at 102 k-points, spin-polarised): 57 s on 16 vCPUs (AMD EPYC).", "Together these used 8.3 vCPU-hours."]}}